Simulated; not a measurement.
{"formula": "TiO2", "space_group": "Pbca", "property": "point defect", "of": {"defect": "interstitial O"}, "method": {"name": "DD-RSH-CAM supercell at one k-point, with the atoms held where r²SCAN left them after a search in PBEsol, and corrected for its size", "program": "VASP 6.6.1, with our DFT code for the band gap and the permittivities, and pydefect 0.10.1 for the correction", "known_error": "This sort of defect wasn't checked systematically, but donors' levels deeper than 0.1 eV were 0.4 eV from measured ones on average, and anion vacancies' 0.2 eV."}, "notes": ["Charges from +4 to −2 were calculated, in a supercell of 96 atoms whose images lie 10.7 Å apart. There, at one mean-value k-point, away from Γ, VASP relaxed 28 defect structures with PBEsol, and then, with r²SCAN, the best at each charge that the defect held. A relaxation stops, often at its first step in the second functional, once it is predicted to gain under 4 meV more in the first or 8 meV in the second, and that gain is counted. One that runs out of steps may have up to 50 meV left. The size correction (after Kumagai and Oba) uses a static permittivity of 51 to 78 by axis.", "Each charge's spin was chosen in PBEsol, at a k-point that splits degenerate levels, so a higher one may be the true one. Only its likeliest places were calculated, so a lower one may have been missed. Only the nearest neighbours are listed, so longer bonds may be left out.", "The remaining notes are on the crystal's structure and ground state.", "The gap in r²SCAN is typically 20 to 30% too narrow, by our tests."], "caution": "Some of these results are doubtful; see the notes after them.", "structure": {"cell": {"a": 5.135, "b": 9.189, "c": 5.454}, "sites": [["Ti", "8c", 0.1382, 0.129, 0.0944], ["O", "8c", 0.0353, 0.7302, 0.11], ["O", "8c", 0.1829, 0.5103, 0.3511]], "relaxed_in": "r²SCAN", "starting_structure": "a measured one from the Crystallography Open Database"}, "values": {"host_band_gap_eV": 4.68, "stable_charges": [3, 2, 0, -2], "transition_levels": [{"charges": "+3/+2", "above_valence_band_eV": 1.1, "below_conduction_band_eV": 3.58}, {"charges": "+2/0", "above_valence_band_eV": 1.72, "below_conduction_band_eV": 2.96}, {"charges": "0/-2", "above_valence_band_eV": 3.35, "below_conduction_band_eV": 1.34}]}, "ground_state": {"method": "r²SCAN", "program": "our DFT code", "energy_above_hull_meV_per_atom": 0, "magnetic_order": "none"}, "notes_on_the_results": {"notes": ["VASP then ran DD-RSH-CAM on seven of the defect's structures and on the perfect cell, with the atoms held. Those are the states that were stable in r²SCAN or might become so, and the hybrid hasn't tested any other charge. The valence-band top is the perfect cell's highest level, moved by r²SCAN's step from its k-point to the true top, and the gap of 4.7 eV is DD-RSH-CAM's by our DFT code. DD-RSH-CAM's share of exact exchange falls from 100% at short range to 16% at long range, which is the inverse of the crystal's electronic permittivity, and is half way between at 0.3 Å. Where a band edge is made of d levels whose shell isn't full, DD-RSH-CAM's gap can be far too wide: by 1 to 3 eV in the monoxides from MnO to NiO (Liu et al., 2020, J. Phys.: Condens. Matter 32, 015502). In our tests it is 0.7 eV too wide in TiO₂, whose shell is empty, and in LiCoO₂, whose cobalt has no moment, it is 6.5 eV where HSE06 gives 4.2.", "As the Fermi level rises through the gap, the defect's charge goes from +3 to +2, then 0, then −2. (+3/+2) lies 1.10 eV above the valence-band top and 3.58 eV below the conduction-band bottom. (+2/0) lies 1.72 eV above the valence-band top and 2.96 eV below the conduction-band bottom. It takes more than one electron at once (negative U), and there the charge +1 lies 0.17 eV higher. (0/−2) lies 3.35 eV above the valence-band top and 1.34 eV below the conduction-band bottom. It takes more than one electron at once (negative U), and there the charge −1 lies 1.08 eV higher.", "Counting from the valence-band top, the study from r²SCAN's energies, in HSE06's gap of 3.9 eV, has (+4/+3) at 0.42 eV; (+3/+2) at 0.85 eV; (+2/0) at 1.11 eV; (0/−2) at 2.50 eV. That puts (+4/+3) 3.45 eV, (+3/+2) 3.02 eV, (+2/0) 2.76 eV and (0/−2) 1.36 eV below HSE06's conduction-band bottom.", "At a charge of −2, it has 3 Ti at 1.94 to 2.02 Å and 3 O at 2.16 to 2.21 Å. At a charge of 0, it has 1 O at 1.48 Å. At a charge of +2, it has 2 O at 1.48 Å. At a charge of +3, with one unpaired electron and 45% of the atoms' spin on one O, it has 2 O at 1.38 Å.", "At a charge of +4, DD-RSH-CAM leaves a force of 2.4 eV/Å, net of any in the perfect cell, on an atom of a localised state that misses being stable by 0.31 eV, so that state might gain up to some tenths of an eV by relaxing.", "Not every starting structure settled in the search for a distortion that traps a hole at a charge of −2, so a lower state at a charge of −1 may have been missed.", "Another form of this crystal is 5 meV per atom lower, so this one may be unstable to a distortion that this supercell can't hold."]}, "run_times": {"this_property": ["Our DFT code, r²SCAN DFPT permittivity and Born charges with their ground state (24 atoms, 72 k-points, further k-points of its own for the field's response): 14 s on 16 vCPUs (AMD EPYC).", "Our DFT code, RPA@r²SCAN dielectric matrix at one q-point with its ground state (24 atoms, 4 k-points, 1,074 empty bands, 150 eV screening cutoff): 35 s on 16 vCPUs (AMD EPYC).", "Our DFT code, DD-RSH-CAM single point (24 atoms, 54 k-points): 77 s on 16 vCPUs (AMD EPYC).", "Our DFT code, DD-RSH-CAM's screened stand-in single point with band energies (24 atoms, 54 k-points, bands at 1 k-point): 2.4 min on 16 vCPUs (AMD EPYC).", "Our DFT code, r²SCAN single point (24 atoms, 36 k-points): 10 s on 4 vCPUs (AMD EPYC).", "Our DFT code, HSE06 single point with band energies (24 atoms, 54 k-points, bands at 1 k-point): 77 s on 16 vCPUs (AMD EPYC).", "Our DFT code, r²SCAN single point with band energies (24 atoms, 72 k-points, bands at 4 k-points): 15 s on 4 vCPUs (AMD EPYC).", "Our DFT code, r²SCAN DFPT Γ-point phonons, permittivity and Born charges with their ground state (24 atoms, 72 k-points, further k-points of its own for the field's response): 79 s on 16 vCPUs (AMD EPYC).", "pydefect, finite-size charge corrections, 41 runs: 1 to 7 s each on 4 vCPUs, summing to 1.7 min.", "Its runs, timed or not, include those on the perfect crystal, and the semilocal search for the defect's structures."]}}